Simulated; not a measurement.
{"formula": "Au2InGa", "space_group": "C2/m", "property": "Mössbauer parameters", "of": {"nucleus": "197Au"}, "method": {"name": "r²SCAN", "program": "dft", "known_error": "Those of linear gold(I) were 11 to 38% too small, and those of square-planar gold(III) up to 1.9 mm/s off, most of all where the measured one is near zero."}, "notes": ["Spin–orbit coupling is left out, which can move the gradients at and beside Au and In. In our tests it moved some heavy elements' by next to nothing, and Bi's in Bi₂Se₃ by over half.", "The line was fitted to shifts from −1.47 to +2.45 mm/s, so one outside that range may be further off."], "structure": {"cell": {"a": 6.782, "b": 3.869, "c": 6.725, "beta": 108.99}, "sites": [["Au", "4i", 0.2411, 0, 0.7224], ["In", "2a", 0, 0, 0], ["Ga", "2d", 0, 0.5, 0.5]], "relaxed_in": "r²SCAN", "starting_structure": "a calculated one from the Alexandria database"}, "values": {"sites": {"Au": {"isomer_shift_mm_per_s": null, "quadrupole_splitting_mm_per_s": -0.14, "Vzz_1e21_V_per_m2": -1.26, "asymmetry": 0.72, "Vzz_axis": "at 59° to its shortest bond (to Ga)"}}}, "ground_state": {"method": "r²SCAN", "program": "dft", "energy_above_hull_meV_per_atom": 75, "magnetic_order": "none"}, "notes_on_the_results": {"notes": ["The parameters are for atoms at rest. Velocities are for the γ ray of 77.3 keV. The splitting has the sign of eQVzz, for the ground level's tabulated quadrupole moment Q of +547 mb (Stone, IAEA, INDC(NDS)-0833, 2021).", "At Au the isomer shift comes out as +5.78 mm/s.", "At Au, a coarser mesh of k-points changes the quadrupole splitting by 0.01 mm/s.", "By Löwdin's projections in the DFT code, Au's d orbitals hold 9.62 electrons, and dxy + dx²−y² − (dxz + dyz)/2 − dz² is 0.00, with z along the axis of Vzz. These counts move charge from anions to cations, so they compare only between sites with like neighbours, and to about 0.03 electron. A positive imbalance makes Vzz more positive, but uneven p orbitals, which aren't counted, often outweigh it.", "The isomer shift is against a source in Pt, from the density at the nucleus by a straight line that is fitted to the measured shifts of 12 sites. It misses those by nearly a fifth of their range, so the shift isn't given as a value.", "The remaining notes are on the crystal's structure and ground state.", "The crystal's structure is within 0.1 Å of space group R-3m.", "Another structure of this formula, one from Alexandria in space group P2_1/m, lies 58 meV per atom below the crystal."]}, "run_times": {"this_property": ["r²SCAN single point with electric field gradients (4 atoms, 13,500 k-points): 47 s on 16 vCPUs (Intel Xeon).", "r²SCAN single point with electric field gradients on a coarser k-mesh as a check (4 atoms, 4,851 k-points): 68 s on 4 vCPUs (Intel Xeon).", "r²SCAN single point (4 atoms, 2,601 k-points): 21 s on 16 vCPUs (Intel Xeon).", "Together these used 23 vCPU-minutes."]}}